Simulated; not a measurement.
{"formula": "VO2", "space_group": "C2/m", "property": "surface energy and work function", "of": {"face": "(0 1 0)", "termination": "VO2, with VO2 at 1.83 Å beneath it as cut"}, "method": {"name": "r²SCAN on a slab", "program": "dft", "known_error": "In our r²SCAN tests on four faces of Fe and Ni, work functions were 0.25 to 1.0 eV too low, and Fe's mean surface energy matched measurement; other magnets' are untested."}, "notes": ["The slab was started in the crystal's magnetic order, and no other was tried at the face.", "The surface stress is rough: in our test on one face of a metal, it went from 0.8 to 1.9 N/m with the mesh and the thickness.", "The moments are sizes, for each element's outermost atoms, however deep those lie. Each is within a sphere whose radius is about 0.4 of its atom's shortest bond, so a change in that bond at the face changes the value by that alone.", "The cut breaks 10.8 V–O (1.87 to 1.91 Å) bonds per nm², for the two new faces together.", "The slab's atoms weren't shaken in DFT, so any distortion that orders the orbitals at the face may have been missed. In our tests with a U on six faces whose ions have a choice of orbitals, shaking lowered two surface energies, by 12 and 23%.", "The slab is bare and stoichiometric. A learned potential (PET-OMat) chose its cut and starting positions, from which r²SCAN relaxed it. A reconstruction may have been missed, and no other thickness was tried.", "The remaining notes are on the crystal's structure and ground state.", "Without a U, r²SCAN can turn an insulating oxide or halide with moments into a metal.", "r²SCAN can give a metal moments that are too large, or that the real one lacks, and can choose the wrong order."], "caution": "Some of these results are doubtful; see the notes after them.", "values": {"surface_energy_J_per_m2": 0.83, "work_function_eV": 4.97, "tensile_surface_stress_averaged_over_directions_N_per_m": 2.4, "outer_atoms_move_out_from_slab_middle_A": {"O": {"least": 0.04, "greatest": 0.27}, "V": {"least": -0.18, "greatest": -0.06}}, "moment_within_spheres_of_topmost_atoms_μB": {"V": {"least": 0.23, "greatest": 0.9}}, "their_moment_within_spheres_in_the_crystal_μB": {"V": {"least": 0.57, "greatest": 1.05}}}, "measured": ["Measured on VO2 (P21/c): work function 4.81 eV."], "structure": {"cell": {"a": 11.998, "b": 3.655, "c": 6.439, "beta": 106.64}, "sites": [["V", "4i", 0.1012, 0, 0.1896], ["V", "4i", 0.1927, 0, 0.7706], ["O", "4i", 0.0607, 0, 0.8715], ["O", "4i", 0.1346, 0, 0.5068], ["O", "4i", 0.2693, 0, 0.1582], ["O", "4i", 0.3624, 0, 0.7905]], "relaxed_in": "r²SCAN", "starting_structure": "a measured one from the Crystallography Open Database", "slab": {"atoms": 72, "thickness_A": 11.0, "surface_cell": {"a": 6.44, "b": 11.88, "gamma": 104.6}}}, "ground_state": {"method": "r²SCAN", "program": "dft", "energy_above_hull_meV_per_atom": 0, "magnetic_order": "ferromagnetic"}, "notes_on_the_results": {"notes": ["In r²SCAN+U (U = 1 eV on V) the crystal is a metal. Here it's relaxed and cut without the U, which our slabs keep only for closed shells, or for magnets with a clear gap. The slab's d or f electrons may still have settled in other orbitals than the crystal's, which isn't checked directly."]}, "run_times": {"this_property": ["The learned potential PET-OMat, first guess at the structure, which DFT may not use (12 atoms): 8 s on 4 vCPUs (Intel Xeon).", "The learned potential PET-OMat, screening and relaxations of candidate slabs, 3 runs (at most 96 atoms): from 75 s (1 face) to 5.4 min (14 faces) on 16 vCPUs, summing to 8.3 min.", "r²SCAN relaxation in a fixed cell, 4 runs (spin-polarised, cell with vacuum): from 28 s (24 atoms, 60 k-points, 7 steps) to 5.1 min (72 atoms, 24 k-points, 13 steps) on 16 vCPUs (AMD EPYC), summing to 7.9 min.", "r²SCAN single point, 4 runs (spin-polarised, cell with vacuum): from 35 s (24 atoms, 135 k-points) to 3.2 min (72 atoms, 45 k-points) on 16 vCPUs (AMD EPYC), summing to 5.7 min.", "r²SCAN single point, 2 runs (12 atoms, spin-polarised): 5 s (1,485 k-points) and 5 s (1,620 k-points) on one H100 GPU.", "r²SCAN single point (12 atoms, 1,620 k-points, spin-polarised): 2.0 min on 4 vCPUs (AMD EPYC 9R45).", "Together these used 6.0 vCPU-hours and 9 s of an H100.", "These runs were for 4 cuts of its faces together."]}}